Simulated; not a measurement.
{"formula": "FePt3Cu", "space_group": "C2/c", "property": "orbital make-up of the electronic states", "method": {"name": "r²SCAN, with Löwdin's projections of the states", "program": "our DFT code", "known_error": "In our tests on 61 crystals, our DFT code and VASP agreed within 0.05 eV on a centre and 1 point on a share nine times in ten, but another choice of orbitals often changes a share by 10 to 60% of itself, and typically moves a centre by 0.1 eV, or by 0.3 for an early metal's d and 0.7 for a metal's p."}, "notes": ["Our DFT code projects the states on free atoms' orbitals, made orthogonal by Löwdin's method, and our own script averages over energy, so counts and shares are approximate.", "A shell's centre is the mean energy of the middle 80% of its filled states, over all its element's atoms, and its marks are the means around their 10% and 90% points. Its count includes its share of the bonds, so a formally empty shell has one too.", "Energies are from the Fermi level, and states are counted down to −12 eV. A shell may have gaps between its marks, so its centre is a mean and needn't be a level. Weight in a distant band can pull a mark far out, and the centre too.", "Densities of states are of both spins, and are converged to about 5%, except beside narrow peaks and in dips. Those at the Fermi level are averaged over about 0.1 eV, so beside a steep edge they take in its tail.", "The rest of the states lies in shells that aren't named, such as most elements' outer s, or in no orbital, as between the atoms. Most metals' empty p shells aren't projected on, so their neighbours' counts and shares take in part of that weight.", "These states are calculated without spin–orbit coupling, which would split Pt 5d.", "The remaining notes are on the crystal's structure and ground state.", "r²SCAN puts the magnetic metals Cr, Fe and Co too low in energy beside many of their compounds, so one that has been made can seem unstable, most of all where that element is among its competing phases.", "r²SCAN can give a metal moments that are too large, or that the real one lacks, and can choose the wrong order."], "values": {"filled_shells": {"Fe 3d": {"electrons_per_atom": 6.4, "centre_eV": -3.82, "lower_mark_eV": -5.8, "upper_mark_eV": -1.1}, "Pt 5d": {"electrons_per_atom": 9.1, "centre_eV": -3.47, "lower_mark_eV": -5.9, "upper_mark_eV": -0.9}, "Cu 3d": {"electrons_per_atom": 9.7, "centre_eV": -2.59, "lower_mark_eV": -4.5, "upper_mark_eV": -1.2}}, "states_at_the_fermi_level_per_eV_per_atom": 0.62, "mean_states_per_eV_per_atom_in_ranges_from_the_fermi_level": {"−1.5 to 0 eV": 1.05, "−0.3 to 0 eV": 0.61, "0 to 0.3 eV": 0.58, "0 to 1.5 eV": 0.7}, "shares_at_the_fermi_level_percent": {"Pt 5d": 50, "Fe 3d": 25, "Cu 3d": 7, "the rest": 19}, "states_at_the_fermi_level_per_eV_per_atom_of_its_element": {"Fe 3d": 0.77, "Pt 5d": 0.52, "Cu 3d": 0.21}}, "structure": {"cell": {"a": 4.574, "b": 14.027, "c": 4.569, "beta": 105.81}, "sites": [["Fe", "4e", 0, 0.1504, 0.25], ["Pt", "4e", 0, 0.5562, 0.25], ["Pt", "4e", 0, 0.7491, 0.25], ["Pt", "4e", 0, 0.9426, 0.25], ["Cu", "4e", 0, 0.3491, 0.25]], "relaxed_in": "r²SCAN", "starting_structure": "a calculated one from the Alexandria database"}, "ground_state": {"method": "r²SCAN", "program": "our DFT code", "energy_above_hull_meV_per_atom": 52, "magnetic_order": "ferromagnetic"}, "notes_on_the_results": {"notes": ["Within 1.5 eV of the Fermi level the density of states, per eV and atom and averaged over about 0.1 eV, is highest (1.35) at the lower end of that range. Within 1.5 eV of the Fermi level it is lowest (0.45) at +0.70 eV."]}, "run_times": {"this_property": ["Our DFT code, r²SCAN single point with density of states (10 atoms, 648 k-points, 3,840-point k-mesh for the density of states, spin-polarised): 3.4 min on 16 vCPUs (Intel Xeon)."]}}